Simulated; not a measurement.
{"formula": "RbMnO4", "space_group": "Pnma", "property": "band gap", "method": {"name": "HSE06, without phonons or spin–orbit coupling, but for the values that name the coupling", "program": "dft", "known_error": "In our tests on eight compounds of Cr, Fe, Co or Ni without moments, HSE06's gap was always wider than the measured one, by 0.5 to 2.3 eV, about as much as it lay above plain r²SCAN's."}, "notes": ["HSE06's band edges were sought on its k-mesh, at points where the ground state's bands lie at or near their edges, and where its own levels pointed to a narrower gap. So a place that symmetry doesn't fix is usually taken from those bands, and is only rough.", "Coordinates of k are in the reciprocal axes of the conventional cell."], "values": {"band_gap_eV": 3.35, "gap_type": "indirect", "valence_top_at": "zone-boundary point k = (0, 0, 0.5)", "conduction_bottom_at": "Γ", "least_direct_gap_eV": 3.38, "least_direct_gap_at": "near k = (0, 0, 0.17)", "band_gap_with_spin_orbit_eV": 3.35}, "structure": {"cell": {"a": 9.574, "b": 5.62, "c": 7.626}, "sites": [["Rb", "4c", 0.1904, 0.25, 0.1513], ["Mn", "4c", 0.0467, 0.25, 0.7058], ["O", "4c", 0.1427, 0.25, 0.5354], ["O", "4c", 0.3855, 0.25, 0.8469], ["O", "8d", 0.0795, 0.0185, 0.8203]], "relaxed_in": "r²SCAN", "starting_structure": "a measured one from the Crystallography Open Database"}, "ground_state": {"method": "r²SCAN", "program": "dft", "energy_above_hull_meV_per_atom": 12, "band_gap_eV": 2.28, "magnetic_order": "none"}, "notes_on_the_results": {"notes": ["Spin–orbit coupling doesn't change the gap in r²SCAN on this structure, and so is taken not to change HSE06's."]}, "run_times": {"this_property": ["HSE06 single point with band energies (24 atoms, 24 k-points, bands at 6 k-points): 39 s on 16 vCPUs (AMD EPYC).", "r²SCAN+SOC single point with band energies (24 atoms, 24 k-points, with a search for the band edges over many further k-points): 19 s on 16 vCPUs (AMD EPYC).", "Together these used 15 vCPU-minutes.", "Of these, the runs added for a study of the band edges with spin–orbit coupling (methods run: r²SCAN+SOC) used 5.1 vCPU-minutes.", "A calculation may also rest on runs that weren't added for it."]}}